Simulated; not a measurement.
{"formula": "RaSn2Cl6", "space_group": "C2/m", "property": "electric field gradients and quadrupole couplings", "method": {"name": "r²SCAN+rVV10", "program": "dft", "known_error": "In our tests on 74 crystals, 83 quadrupole couplings of various elements lay typically 10% from the measured ones, and within 25% four times in five, though small ones can be far off."}, "notes": ["The gradients are for atoms at rest. Vzz is the tensor's principal value of largest size. A coupling is the size of eQVzz/h, for the isotope's tabulated quadrupole moment Q (Stone, IAEA, INDC(NDS)-0833, 2021). A site's number counts its element's sites in the structure's order.", "Spin–orbit coupling is left out, which can move the gradients at and beside Sn. In our tests it moved some heavy elements' by next to nothing, and Bi's in Bi₂Se₃ by over half.", "We haven't compared a gradient at Ra with measurement, so the known error doesn't cover it.", "The remaining notes are on the crystal's structure and ground state.", "Nearly all the compounds of Ra from which the hull is built are copies of like elements' compounds, so a missing competing phase is likelier than usual.", "The gap of a halide in r²SCAN+rVV10 is typically 25 to 35% too narrow, by our tests."], "values": {"sites": {"Ra": {"Vzz_1e21_V_per_m2": 7.51, "asymmetry": 0.26}, "Sn": {"Vzz_1e21_V_per_m2": -14.6, "asymmetry": 0.02}, "Cl1": {"Vzz_1e21_V_per_m2": 10.1, "asymmetry": 0.53, "Vzz_axis": "towards a neighbouring Sn", "isotope": "35Cl", "quadrupole_coupling_size_MHz": 20.0, "highest_NQR_line_MHz": 10.5}, "Cl2": {"Vzz_1e21_V_per_m2": 11.0, "asymmetry": 0.32, "Vzz_axis": "along b", "isotope": "35Cl", "quadrupole_coupling_size_MHz": 21.7, "highest_NQR_line_MHz": 11.0}, "Cl3": {"Vzz_1e21_V_per_m2": 7.94, "asymmetry": 0.03, "Vzz_axis": "towards a neighbouring Sn", "isotope": "35Cl", "quadrupole_coupling_size_MHz": 15.7, "highest_NQR_line_MHz": 7.85}}}, "structure": {"cell": {"a": 10.871, "b": 5.471, "c": 9.932, "beta": 113.02}, "sites": [["Ra", "2a", 0, 0, 0], ["Sn", "4i", 0.2185, 0, 0.6513], ["Cl", "4i", -0.0058, 0, 0.6717], ["Cl", "4i", 0.298, 0, 0.2981], ["Cl", "4i", 0.3237, 0, 0.939]], "relaxed_in": "r²SCAN+rVV10", "starting_structure": "a guess, made by putting other elements into another crystal's structure, with its cell estimated from like compounds, by learned potentials and a fit to DFT's volumes"}, "ground_state": {"method": "r²SCAN+rVV10", "program": "dft", "energy_above_hull_meV_per_atom": 40, "magnetic_order": "none"}, "notes_on_the_results": {"notes": ["By Löwdin's projections, Cl1's p orbital along the axis of Vzz holds 1.66 electrons, and the two across it 1.88 each on average; Cl2's p orbital along the axis of Vzz holds 1.68 electrons, and the two across it 1.90 each on average; Cl3's p orbital along the axis of Vzz holds 1.71 electrons, and the two across it 1.86 each on average. These counts move charge from anions to cations, so they compare only between sites with like neighbours, and to about 0.03 electron. In our tests such counts followed large changes of a gradient, but not always those of about 10%."]}, "run_times": {"this_property": ["r²SCAN+rVV10 single point with electric field gradients (9 atoms, 192 k-points): 6 s on 16 vCPUs (AMD EPYC).", "r²SCAN+rVV10 single point (9 atoms, 192 k-points): 28 s on 16 vCPUs (Intel Xeon).", "Together these used 9.1 vCPU-minutes."]}}